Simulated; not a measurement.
{"material": "amorphous Er₁O₀.₉₁N₀.₃₉ on monolayer MoSe₂", "family": "amorphous insulators on monolayer channels", "design": {"channel": "MoSe2", "host": "Er", "guest": null, "share": 0.3, "nitrogen": 0.3}, "what": "one periodic stack of amorphous Er₁O₀.₉₁N₀.₃₉ and monolayer MoSe₂, with two interfaces", "formula": "Er51Mo12H8N21O49Se24", "method": "A stack is periodic, with one perfect trigonal prismatic sheet of 12 formula units between the two faces of a film of the insulator. The film was melted and quenched alone by the learned potential PET-MAD, with every mass set to 25 u, and four hydrogens on each face, which extra anions balance (two H₂O in an oxide). Restraints kept it within 21 Å, the anions apart, and each hydrogen on an anion near its face. That potential, with D3's dispersion, laid the sheet on the film and set the stack's height. Then r²SCAN+rVV10 relaxed its atoms for up to about eight steps at Γ, and r²SCAN at one other k-point lined up the sheet and the film's middle by the potentials at their atoms. The insulator's edges are medians over 6 cells of the glass alone, which PET-MAD quenched and r²SCAN relaxed. They are from PBE0 with 1/ε∞ of exact exchange, in one snapshot of PET-MAD's zero-point and 300 K vibrations. The sheet is cut from the 2H crystal, as r²SCAN+rVV10 relaxes that. Its edges are the free sheet's in HSE06, each moved as spin–orbit coupling moves r²SCAN's. The code is our DFT code, but for the crystal, the spin–orbit shifts and the glass's ε∞, which are VASP's.", "check_against_measurements": {"summary": "This method failed its check, against 20 barriers for holes by photoemission on MoS₂ and WS₂ of one or more layers. A change of insulator was 1.31 eV off (root mean square), where 0.5 was allowed and predicting no change gives 1.28. The values were 1.0 eV off, and the worst, one each of TiO₂ and ZnO, 2.5 eV. Three changes of channel on silica were 0.95 eV off, against 0.57. Six conduction edges by internal photoemission were from 0.4 eV too low to 1.4 eV too high. These figures are from before hydrogen was tethered to the anions in the melt. The channel's gap, which the barrier for electrons subtracts, is unchecked, as are the density, the permittivity and the bonds.", "properties": {}}, "known_limit": "Where our DFT code holds a lanthanide's 4f shell in the core, it uses pslibrary's PAW files with an added f projector. That projector was set by agreement with VASP, so a repeat in VASP isn't wholly independent.", "caveats": ["The barriers rest on the dipoles of the film's faces, which the potential and the assumed amount of hydrogen set, and the standard errors leave that out. The potential feels no long-range field, and nothing keeps a film unpolarised. So a stack's barriers are for the film's middle, between faces whose own can differ by 2 eV. An insulator that is grown on a sheet may meet it quite differently, and its screening of the sheet's gap isn't included.", "A stack has a gap if r²SCAN gives it over 0.3 eV at its one k-point. The others are averaged in, and the mean is unsound if they are the majority.", "The learned potential treated Er as Y. DFT has Er with its 4f shell in the core, so the edges leave out any 4f levels.", "By our own rule, a cell is partly crystallised if its cations' strongest Bragg peak is over half a perfect crystal's. Glassy ones have 0.15 to 0.4 of it, and some lie between.", "The hybrid's gaps of these glasses can miss those of real films by about 2 eV either way. Silica's is 9.9 eV against a measured 8.9 (Afanas'ev and Stesmans, 2000).", "The quick quench leaves defects in some films, such as molecules of water, or silicon with under four anions."], "this_stack": {"electron_barrier_ev": 1.73, "hole_barrier_ev": -0.082, "r2scan_gap_at_one_k_point_ev": 0.678}, "mean_of_all_stacks": {"electron_barrier_ev": null, "hole_barrier_ev": null, "percent_with_a_gap": 25.0}, "partly_crystallised": false, "strongest_bragg_peak_of_the_cations": 0.48, "closest_pair_across_without_hydrogen": {"atoms": "Se–Er", "angstrom": 3.02}, "hydrogens_on_no_anion": 0, "oxygens_with_two_or_more_hydrogens": 0, "quench_ps": 14.7, "structure_from_learned_potential": {"lattice_angstrom": [[11.46, 0.0, 0.0], [-5.73, 9.924, 0.0], [0.0, 0.0, 25.16]], "sites_fractional": [["Mo", 0.1764, 0.688, 0.0594], ["Se", 0.8428, 0.3524, 0.993], ["Se", 0.8424, 0.3504, 0.1218], ["Mo", 0.344, 0.0193, 0.059], ["Se", 0.01, 0.6855, 0.9928], ["Se", 0.0103, 0.6875, 0.1252], ["Mo", 0.1774, 0.1875, 0.0592], ["Se", 0.8409, 0.8482, 0.9946], ["Se", 0.8453, 0.8547, 0.1259], ["Mo", 0.3445, 0.5207, 0.0623], ["Se", 0.0112, 0.1842, 0.9921], ["Se", 0.0097, 0.1857, 0.1245], ["Mo", 0.5095, 0.8533, 0.06], ["Se", 0.18, 0.521, 0.9949], ["Se", 0.1724, 0.5189, 0.1254], ["Mo", 0.5122, 0.3533, 0.0613], ["Se", 0.1764, 0.0191, 0.9936], ["Se", 0.1765, 0.0204, 0.1234], ["Mo", 0.6781, 0.6844, 0.0617], ["Se", 0.348, 0.359, 0.9971], ["Se", 0.3429, 0.3516, 0.1269], ["Mo", 0.8433, 0.0184, 0.0587], ["Se", 0.5123, 0.686, 0.9974], ["Se", 0.5115, 0.6881, 0.1273], ["Mo", 0.674, 0.1829, 0.0584], ["Se", 0.3435, 0.8522, 0.9931], ["Se", 0.342, 0.8531, 0.1255], ["Mo", 0.8439, 0.5214, 0.0594], ["Se", 0.5089, 0.1875, 0.9932], ["Se", 0.5103, 0.1838, 0.1258], ["Mo", 0.0092, 0.8515, 0.0591], ["Se", 0.6764, 0.519, 0.9946], ["Se", 0.6791, 0.5183, 0.1275], ["Mo", 0.0108, 0.3503, 0.0578], ["Se", 0.6757, 0.0174, 0.9926], ["Se", 0.6767, 0.0195, 0.1245], ["N", 0.9246, 0.9802, 0.3498], ["O", 0.1321, 0.0078, 0.8061], ["Er", 0.2309, 0.0585, 0.7244], ["Er", 0.7621, 0.5175, 0.4399], ["N", 0.5725, 0.5666, 0.7625], ["N", 0.2647, 0.2379, 0.3237], ["N", 0.1465, 0.6077, 0.6448], ["Er", 0.6999, 0.9614, 0.6035], ["Er", 0.4397, 0.5747, 0.5911], ["N", 0.3091, 0.4115, 0.6519], ["N", 0.0266, 0.4547, 0.5454], ["Er", 0.5376, 0.1537, 0.6021], ["Er", 0.3368, 0.088, 0.8436], ["O", 0.2668, 0.369, 0.4341], ["N", 0.2066, 0.6981, 0.8303], ["Er", 0.2013, 0.5311, 0.8712], ["Er", 0.0154, 0.1463, 0.2937], ["O", 0.4313, 0.6119, 0.8756], ["Er", 0.5995, 0.7385, 0.7124], ["N", 0.374, 0.9038, 0.4379], ["N", 0.8589, 0.9712, 0.8675], ["Er", 0.324, 0.078, 0.32], ["Er", 0.5411, 0.6338, 0.4479], ["Er", 0.173, 0.4505, 0.488], ["O", 0.4388, 0.9582, 0.3023], ["N", 0.4047, 0.1841, 0.5468], ["Er", 0.9646, 0.3657, 0.7887], ["Er", 0.1886, 0.7695, 0.2761], ["O", 0.4459, 0.608, 0.3713], ["O", 0.6003, 0.844, 0.4476], ["Er", 0.9566, 0.8841, 0.6387], ["O", 0.0879, 0.781, 0.4849], ["Er", 0.6602, 0.1487, 0.2922], ["O", 0.5027, 0.7839, 0.612], ["Er", 0.9421, 0.3677, 0.2311], ["O", 0.7766, 0.7291, 0.4322], ["O", 0.3965, 0.7076, 0.7186], ["Er", 0.1457, 0.1596, 0.4009], ["Er", 0.8408, 0.1397, 0.7013], ["N", 0.6431, 0.8622, 0.7894], ["Er", 0.4897, 0.4137, 0.3423], ["O", 0.4125, 0.1847, 0.6644], ["Er", 0.4982, 0.4056, 0.6993], ["O", 0.0993, 0.9878, 0.5619], ["O", 0.2145, 0.9683, 0.2459], ["Er", 0.0901, 0.3832, 0.6166], ["O", 0.9137, 0.6632, 0.6209], ["O", 0.8951, 0.1729, 0.5986], ["Er", 0.4055, 0.8279, 0.7915], ["Er", 0.9139, 0.9262, 0.7757], ["N", 0.5487, 0.2511, 0.3383], ["O", 0.9154, 0.1978, 0.4737], ["Er", 0.7076, 0.5262, 0.5837], ["O", 0.7384, 0.3174, 0.4565], ["O", 0.8285, 0.8947, 0.5629], ["Er", 0.2651, 0.201, 0.6079], ["O", 0.8717, 0.3434, 0.3161], ["Er", 0.8043, 0.9989, 0.4168], ["N", 0.2794, 0.2277, 0.882], ["Er", 0.6644, 0.7221, 0.8491], ["Er", 0.7254, 0.0532, 0.8334], ["Er", 0.5504, 0.1519, 0.7401], ["Er", 0.3312, 0.8041, 0.6561], ["O", 0.9963, 0.3291, 0.871], ["O", 0.1063, 0.0883, 0.6641], ["O", 0.5441, 0.5191, 0.5301], ["Er", 0.4692, 0.8485, 0.3699], ["O", 0.914, 0.5889, 0.3799], ["Er", 0.2265, 0.478, 0.3548], ["O", 0.7327, 0.3307, 0.2337], ["O", 0.1221, 0.8476, 0.3431], ["Er", 0.8013, 0.4835, 0.2939], ["N", 0.3206, 0.9232, 0.7336], ["O", 0.6213, 0.0531, 0.5459], ["O", 0.6283, 0.071, 0.6675], ["Er", 0.9165, 0.8143, 0.5013], ["Er", 0.8205, 0.2795, 0.532], ["O", 0.6167, 0.5077, 0.8635], ["Er", 0.0719, 0.1866, 0.8528], ["N", 0.1686, 0.4157, 0.2617], ["O", 0.6053, 0.5908, 0.6425], ["Er", 0.8954, 0.3173, 0.3969], ["O", 0.8404, 0.5962, 0.5172], ["Er", 0.9054, 0.4935, 0.6782], ["N", 0.42, 0.2373, 0.7777], ["O", 0.7541, 0.2087, 0.7715], ["O", 0.318, 0.1359, 0.4344], ["Er", 0.2605, 0.9862, 0.5042], ["O", 0.5491, 0.4392, 0.4262], ["O", 0.0158, 0.8526, 0.7181], ["Er", 0.9958, 0.1105, 0.5344], ["Er", 0.3965, 0.3225, 0.4875], ["O", 0.0039, 0.5904, 0.2543], ["N", 0.868, 0.7286, 0.8183], ["Er", 0.2374, 0.4949, 0.7193], ["O", 0.9342, 0.5393, 0.7635], ["O", 0.8003, 0.9211, 0.6812], ["O", 0.2565, 0.6889, 0.3407], ["O", 0.1017, 0.5066, 0.4188], ["O", 0.1969, 0.3011, 0.5453], ["O", 0.9349, 0.132, 0.7792], ["N", 0.847, 0.1432, 0.2453], ["O", 0.3019, 0.8606, 0.5678], ["O", 0.5133, 0.0377, 0.8262], ["O", 0.6838, 0.3916, 0.7112], ["O", 0.6988, 0.5903, 0.3186], ["Er", 0.0768, 0.754, 0.7825], ["Er", 0.4112, 0.4113, 0.8282], ["N", 0.2096, 0.4088, 0.8017], ["Er", 0.8851, 0.7746, 0.3512], ["O", 0.9959, 0.009, 0.4614], ["Er", 0.139, 0.7192, 0.4072], ["O", 0.3732, 0.6262, 0.5083], ["Er", 0.4559, 0.8521, 0.5091], ["Er", 0.7254, 0.5075, 0.7932], ["O", 0.0408, 0.2644, 0.3659], ["N", 0.9939, 0.3562, 0.6983], ["N", 0.6837, 0.0858, 0.3784], ["O", 0.7245, 0.3467, 0.5963], ["Er", 0.5491, 0.1547, 0.4176], ["Er", 0.0724, 0.661, 0.5655], ["H", 0.8142, 0.071, 0.2164], ["H", 0.225, 0.3701, 0.2552], ["H", 0.2162, 0.498, 0.2373], ["H", 0.2353, 0.0046, 0.2105], ["H", 0.888, 0.9491, 0.9027], ["H", 0.2951, 0.237, 0.9219], ["H", 0.8955, 0.7405, 0.8577], ["H", 0.4503, 0.6146, 0.9135]]}, "structure_after_r2scan": {"lattice_angstrom": [[11.46, 0.0, 0.0], [-5.73, 9.924, 0.0], [0.0, 0.0, 25.16]], "sites_fractional": [["Mo", 0.2416, 0.7195, 0.0581], ["Se", 0.908, 0.3862, 0.9933], ["Se", 0.9094, 0.3845, 0.1243], ["Mo", 0.41, 0.0535, 0.0586], ["Se", 0.0742, 0.7194, 0.9927], ["Se", 0.0779, 0.7209, 0.1257], ["Mo", 0.2421, 0.2198, 0.0584], ["Se", 0.9098, 0.8855, 0.9938], ["Se", 0.9094, 0.8873, 0.1255], ["Mo", 0.4099, 0.5538, 0.0586], ["Se", 0.0752, 0.2181, 0.9918], ["Se", 0.075, 0.2186, 0.1254], ["Mo", 0.5762, 0.8866, 0.0578], ["Se", 0.2413, 0.5518, 0.9921], ["Se", 0.2424, 0.5528, 0.1241], ["Mo", 0.5779, 0.3865, 0.0598], ["Se", 0.2422, 0.0517, 0.9929], ["Se", 0.2439, 0.0545, 0.1246], ["Mo", 0.743, 0.7186, 0.0595], ["Se", 0.4127, 0.388, 0.9939], ["Se", 0.409, 0.3868, 0.125], ["Mo", 0.9088, 0.0537, 0.0588], ["Se", 0.579, 0.7202, 0.9927], ["Se", 0.5757, 0.7204, 0.1247], ["Mo", 0.7406, 0.2177, 0.0592], ["Se", 0.4089, 0.8866, 0.992], ["Se", 0.4092, 0.8859, 0.1244], ["Mo", 0.9098, 0.5542, 0.0599], ["Se", 0.5761, 0.2204, 0.9926], ["Se", 0.5754, 0.2183, 0.1259], ["Mo", 0.0766, 0.8862, 0.0595], ["Se", 0.7439, 0.5527, 0.9933], ["Se", 0.7432, 0.5529, 0.1265], ["Mo", 0.0758, 0.3841, 0.0583], ["Se", 0.7427, 0.054, 0.9919], ["Se", 0.7415, 0.0518, 0.125], ["N", 0.8974, 0.9677, 0.3516], ["O", 0.1214, 0.034, 0.7987], ["Er", 0.216, 0.0519, 0.719], ["Er", 0.7367, 0.5045, 0.4415], ["N", 0.5586, 0.5603, 0.7592], ["N", 0.2412, 0.2269, 0.3309], ["N", 0.1237, 0.6068, 0.651], ["Er", 0.6813, 0.9568, 0.6033], ["Er", 0.4225, 0.569, 0.5911], ["N", 0.2881, 0.4066, 0.6504], ["N", 0.0084, 0.4474, 0.551], ["Er", 0.5207, 0.1481, 0.6007], ["Er", 0.3229, 0.087, 0.835], ["O", 0.2387, 0.3561, 0.4394], ["N", 0.188, 0.6525, 0.804], ["Er", 0.1969, 0.5179, 0.86], ["Er", 0.0139, 0.1331, 0.2982], ["O", 0.4229, 0.5978, 0.8726], ["Er", 0.5875, 0.7303, 0.7093], ["N", 0.3583, 0.9058, 0.4441], ["N", 0.8212, 0.9372, 0.8625], ["Er", 0.2931, 0.0651, 0.3401], ["Er", 0.5173, 0.6192, 0.4502], ["Er", 0.1522, 0.4408, 0.4926], ["O", 0.4082, 0.9522, 0.3107], ["N", 0.3861, 0.1708, 0.545], ["Er", 0.944, 0.3556, 0.7842], ["Er", 0.1714, 0.7704, 0.288], ["O", 0.4223, 0.5741, 0.3744], ["O", 0.572, 0.8282, 0.4473], ["Er", 0.9388, 0.8781, 0.6367], ["O", 0.0638, 0.7675, 0.4885], ["Er", 0.6201, 0.1486, 0.3045], ["O", 0.4844, 0.7812, 0.6028], ["Er", 0.9211, 0.3526, 0.243], ["O", 0.7531, 0.717, 0.4348], ["O", 0.39, 0.705, 0.71], ["Er", 0.1137, 0.1547, 0.408], ["Er", 0.8228, 0.1275, 0.7002], ["N", 0.6163, 0.8501, 0.7837], ["Er", 0.4682, 0.4014, 0.3471], ["O", 0.3942, 0.1802, 0.6614], ["Er", 0.4754, 0.3979, 0.697], ["O", 0.0758, 0.9746, 0.5607], ["O", 0.1841, 0.9633, 0.2613], ["Er", 0.074, 0.3659, 0.6184], ["O", 0.8892, 0.6504, 0.6205], ["O", 0.8771, 0.1629, 0.5984], ["Er", 0.3915, 0.8231, 0.7814], ["Er", 0.9099, 0.9205, 0.7734], ["N", 0.5167, 0.2311, 0.3507], ["O", 0.8981, 0.1885, 0.4755], ["Er", 0.6854, 0.5155, 0.584], ["O", 0.7258, 0.312, 0.4608], ["O", 0.8077, 0.8865, 0.5634], ["Er", 0.248, 0.1934, 0.6056], ["O", 0.8392, 0.3292, 0.3235], ["Er", 0.7767, 0.9833, 0.4187], ["N", 0.2734, 0.2233, 0.879], ["Er", 0.6478, 0.7116, 0.8398], ["Er", 0.7081, 0.0363, 0.8264], ["Er", 0.5377, 0.1488, 0.736], ["Er", 0.3144, 0.7963, 0.6522], ["O", 0.0004, 0.3307, 0.8653], ["O", 0.0905, 0.0811, 0.66], ["O", 0.5152, 0.5028, 0.5316], ["Er", 0.4465, 0.8495, 0.3772], ["O", 0.8954, 0.5755, 0.3855], ["Er", 0.2071, 0.4683, 0.3596], ["O", 0.7164, 0.3231, 0.241], ["O", 0.095, 0.8315, 0.3539], ["Er", 0.7957, 0.4847, 0.2996], ["N", 0.302, 0.9143, 0.7271], ["O", 0.6041, 0.0478, 0.5458], ["O", 0.6143, 0.067, 0.6651], ["Er", 0.8948, 0.8028, 0.5034], ["Er", 0.8065, 0.2712, 0.5347], ["O", 0.6127, 0.5032, 0.858], ["Er", 0.0761, 0.1928, 0.8411], ["N", 0.1569, 0.4308, 0.2673], ["O", 0.5837, 0.582, 0.641], ["Er", 0.8772, 0.3046, 0.402], ["O", 0.809, 0.5862, 0.5173], ["Er", 0.8744, 0.4651, 0.6712], ["N", 0.4094, 0.2341, 0.773], ["O", 0.7371, 0.1999, 0.7678], ["O", 0.2772, 0.1175, 0.4361], ["Er", 0.2391, 0.9718, 0.5046], ["O", 0.5244, 0.4243, 0.4302], ["O", 0.0097, 0.8541, 0.7138], ["Er", 0.9722, 0.0954, 0.5356], ["Er", 0.3708, 0.3088, 0.4882], ["O", 0.9917, 0.5906, 0.2632], ["N", 0.864, 0.7191, 0.8072], ["Er", 0.2196, 0.5008, 0.7194], ["O", 0.9049, 0.5158, 0.7549], ["O", 0.7847, 0.9133, 0.6789], ["O", 0.2404, 0.6832, 0.3501], ["O", 0.0797, 0.4903, 0.423], ["O", 0.1691, 0.2838, 0.5465], ["O", 0.9109, 0.1196, 0.7776], ["N", 0.8785, 0.1485, 0.2363], ["O", 0.2771, 0.8436, 0.5672], ["O", 0.4919, 0.0288, 0.8193], ["O", 0.659, 0.3798, 0.7059], ["O", 0.6819, 0.5744, 0.3275], ["Er", 0.06, 0.7228, 0.7617], ["Er", 0.4079, 0.4043, 0.8238], ["N", 0.2064, 0.3922, 0.7962], ["Er", 0.8645, 0.7655, 0.3583], ["O", 0.9626, 0.9931, 0.4624], ["Er", 0.1092, 0.6973, 0.4135], ["O", 0.3507, 0.6149, 0.5085], ["Er", 0.4374, 0.8405, 0.5132], ["Er", 0.7114, 0.501, 0.7857], ["O", 0.0194, 0.2563, 0.3653], ["N", 0.9764, 0.3423, 0.6968], ["N", 0.6575, 0.0767, 0.3847], ["O", 0.7065, 0.3385, 0.596], ["Er", 0.5346, 0.1449, 0.4291], ["Er", 0.0534, 0.653, 0.5695], ["H", 0.8104, 0.0502, 0.2283], ["H", 0.2026, 0.3797, 0.2532], ["H", 0.2068, 0.5221, 0.2484], ["H", 0.223, 0.0113, 0.2288], ["H", 0.8652, 0.9247, 0.8957], ["H", 0.3007, 0.2551, 0.9171], ["H", 0.8791, 0.716, 0.8473], ["H", 0.4422, 0.591, 0.9097]]}, "definitions": "The barrier for holes is the channel's valence edge less the insulator's, and that for electrons is the insulator's conduction edge less the channel's. By our own rule, the glass's valence edge passes over one filled level for every 20 anions, which in oxides usually puts it 0.2 to 0.7 eV under the highest, and with nitrogen can put it further. Its conduction edge passes over up to as many empty levels that are spread over fewer than ten atoms.", "notes_on_the_results": {"why_null": "Most of this design's stacks have no gap, so charge can cross their interfaces and pin the line-up. The mean barriers are left null, as are those of each stack with no gap."}, "run_times": ["r²SCAN and HSE06 on the channel in our DFT code, 2 runs (3 to 12 atoms): 10 to 58 s each on 16 vCPUs (AMD EPYC).", "melt, quench and vibrations of the glass with PET-MAD, 6 runs (99 atoms): 1,935 to 2,659 s each on 4 vCPUs (AMD EPYC).", "r²SCAN relaxation of the glass in our DFT code, 6 runs (99 atoms): 198 to 2,080 s each on 16 vCPUs (AMD EPYC, Intel Xeon).", "levels of the glass in our DFT code, once with HSE06 and twice with dielectric-dependent PBE0, 6 runs (99 atoms): 238 to 650 s each on 16 vCPUs (AMD EPYC, Intel Xeon).", "melt and quench of the film with PET-MAD, 16 runs (129 atoms): 1,368 to 2,570 s each on 4 vCPUs (AMD EPYC, Intel Xeon).", "relaxation of the sheet on the film with PET-MAD and D3, 16 runs (165 atoms): 214 to 756 s each on 4 vCPUs (AMD EPYC).", "r²SCAN+rVV10 relaxation of the stack in our DFT code, 16 runs (165 atoms): 118 to 369 s each on 16 vCPUs (AMD EPYC, Intel Xeon)."]}